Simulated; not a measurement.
{"what": "the Ti 2p and O 1s XPS lines at a defect", "defect": "a vacancy of N", "place": "in the electrode's outer plane at interface 1", "stack": "monoclinic ZrO₂(010) between TiN(001) electrodes with 5.5 more O per nm²", "series": ["XPS lines: The electrode's outermost N site at interface 1, in a stack of monoclinic ZrO₂(010) between TiN(001) electrodes with 5.5 more O per nm², by what takes it", "XPS lines: A vacancy of N, in a stack of monoclinic ZrO₂(010) between TiN(001) electrodes with 5.5 more O per nm², by its depth"], "model": "The clean cell has 300 atoms and an area of 108 Å², with sides of 10.7 and 10.8 Å. It repeats the electrode and the oxide with no vacuum, so it's a shorted capacitor with two interfaces, whose outer planes of metal are 22.0 Å apart. The electrode is 5 atomic planes of rock-salt TiN(001). It's strained by +3.3% and −2.3% in the plane, to fit the oxide, which has r²SCAN's lattice. The oxide has 6 O atoms beyond its formula for each interface. From interface 1 to 2, its planes of 8 cations have 14, 16, 16, 16, 16, 16, 16 and 14 O atoms before, between and after them. The learned potential PET-MAD annealed its faces from 2200 K, with springs that kept the electrode whole and the layers from mixing. r²SCAN took the lowest of 3 such stacks, tried 14 local disturbances on it (none of the last round lowered it by over 0.06 eV), and relaxed its atoms and period. It is one model, and a real interface has many structures.", "method": "XPS binding energies by ΔSCF in VASP 6.6.1, with plane waves to 420 eV and PAW potentials, in the meta-GGA r²SCAN, the meta-GGA LAK and the GGA PBEsol, each self-consistent. A binding energy is the total energy with one core electron taken from one atom, less the ground state's, with the atoms held. The valence electrons relax about the hole. The hole is spherical and has no spin, and the other core electrons are frozen, so there are no multiplets, spin–orbit splittings, satellites or widths. The structures were relaxed beforehand in our DFT code's r²SCAN. The runs have the one k-point (¼, ¼, 0), 0.2 eV of Gaussian smearing and no spin. The electron goes to the Fermi level, so the cell stays neutral. The hole's periodic images are removed by this study's own model of a Gaussian charge between grounded plates, with the oxide's calculated optical permittivity. The metal's electrons screen the hole, partly on its own atom, whose gain is counted in the bands within about 1 eV of the Fermi level. Holes are made only in the metal and within about 5.5 Å of it, since in so small a cell a further one and its images can pull the oxide's conduction band down to the Fermi level. The defect has the lowest form that a search found near its site, from starts that were built by rule or proposed by learned potentials. It's named as it was built, and its bonds show what it became. Only a few of the added and near atoms have a hole. Most near ones were picked for a bond to an added atom or for the largest change of their potential in our DFT code, so they aren't typical. The Fermi level sets its charge. Its own images are removed by that model too, with the static permittivity and a charge that is fitted to the far atoms' levels. The PAW files are N, O, Ti_sv and Zr_sv. Where mixing didn't settle, a run went on by direct minimisation, and any error from FEXCP is that first try's.", "known_errors": "Against measurements, this study's HSE06 values (r²SCAN's at metals) were off on average by 0.32 eV (28.4%) in 55 shifts of atoms at interfaces or defects (with the right sign in 50 of the 51 of 0.3 eV or more), 0.33 eV (12.1%) in 16 shifts between layers (with the right sign in 16 of the 16 of 0.3 eV or more) and 0.42 eV (42% of a typical shift of 1 eV) in 38 lines counted from another element's or from a metal's Fermi level. Our marks are 25% with nine right signs in ten for each of the first two groups, and 0.5 eV for the third. By those, the first misses. Without GeO₂'s values, whose miss led us to change Ge's PAW file, the first group was 0.29 eV (26.6%) off, and the first misses. 49 more measured values have no calculated one. A measured peak's assignment to a bonding is itself often inferred, and some were measured on another shell, as Ga's and Ge's 3d. Of the shifts in the first two groups, O's 12 were 0.50 eV (32.1%) off. As a test of the frozen core, HSE06's shifts between gas molecules were set against all-electron ΔSCF in PySCF: Ti 2p was, in one shift, 0.29 eV (7%) too large; O 1s was, on average over 15 shifts, 0.02 eV (1%) off. The oxide's binding energies include this model's interface dipole, and are probably too high: against 18 measurements, such stacks' barriers for electrons in our DFT code's HSE06 were 0.8 eV off on average (25%) with oxidised interfaces and 1.3 eV (42%) with stoichiometric ones, mostly too low. In r²SCAN, in two stacks on Ru, a 4 × 4 mesh of k-points lowered the metal's line by 0.12 to 0.13 eV, which can be most of a metal atom's shift, and six of the oxide's by up to 0.06 eV (6% of a shift of 1 eV). In four stacks, twice the area moved eight of the oxide's lines by −0.07 to +0.12 eV. It raised most those whose hole draws part of an electron into the oxide, as happens where the barrier is low. ", "notes": ["With the defect, O292 lies 2.9 Å from its own site in the clean stack; O292 has moved onto the site of N100; 7 bonds beyond the defect's own atoms have formed or broken, so the changes include a rearrangement of the stack."], "conventions": "A shift is positive where the binding energy is higher, and counts from a layer's mean line in the clean stack: Ti 2p from that of the electrode and O 1s from that of the monoclinic ZrO₂(010). A mean line is that of the layer's regular inner atoms, with their mean initial state and the mean screening of up to three of them. In the oxide they are those 3 to 5.5 Å from the metal, which screens them more than it would a thick film, and so unevenly that this zero is uncertain by a few tenths of an eV. A shift's initial-state part is that of the core's Kohn–Sham level in the ground state, and its final-state part is the rest, which comes from how the hole is screened. Each binding energy is calculated as a difference from the same line in a gas, and put on an absolute scale by the measured Ti 2p₃/₂ at 465.4 eV in TiCl₄ (as given in Kahk, Faraday Discuss., 236, 364, 2022) and O 1s at 539.9 eV in H₂O (as given in Huang, J. Chem. Theory Comput., 20, 7990, 2024). A shift uses no measured value. Bader charges are our DFT code's, in r²SCAN, without the hole. Atoms keep their numbers in the clean stack. A depth counts from the plane that divides two layers, which an interface's own atoms can lie on either side of. Added atoms follow the last. A change is an atom's binding energy with the defect, less its own in the clean stack. Places in Å count from the defect's centre, with z across the layers.", "mean_lines_of_the_clean_stack": [{"line": "Ti 2p", "layer": "electrode", "inner_atoms": 12, "of_which_a_hole_counts_in_the_mean": 1, "shift_eV": "the zero", "Ti 2p₃/₂ binding energy from the Fermi level, eV": {"r²SCAN": 455.04, "LAK": 454.92, "PBEsol": 455.49}, "standard_deviation_of_their_initial_state_shifts_in_PBEsol_eV": 0.02}, {"line": "O 1s", "layer": "monoclinic ZrO₂(010)", "inner_atoms": 32, "of_which_a_hole_counts_in_the_mean": 3, "shift_eV": "the zero", "O 1s binding energy from the Fermi level, eV": {"r²SCAN": 530.52, "LAK": 530.48, "PBEsol": 530.59}, "standard_deviation_of_their_initial_state_shifts_in_PBEsol_eV": 0.24, "part of the line that is screening by the other layers, in the continuum model, eV": -0.26}], "the_same_atoms_in_the_clean_stack": [{"atom": "Ti103", "place": "0.4 Å outside the electrode's outer plane at interface 1", "bonds_angstrom": {"O292": 1.897, "N99": 2.008, "N100": 2.04, "O294": 2.046, "N97": 2.488, "N109": 2.494, "N73": 2.635}, "bader_charge": 2.1, "Ti 2p shift, eV": {"r²SCAN": 1.42, "LAK": 1.48, "PBEsol": 1.23}, "parts_of_PBEsol's_shift_eV": {"initial_state": 1.05, "final_state": 0.18}, "Ti 2p₃/₂ binding energy from the Fermi level, eV": {"r²SCAN": 456.47, "LAK": 456.4, "PBEsol": 456.72}}, {"atom": "O292", "place": "2.1 Å into the monoclinic ZrO₂(010) from the electrode's outer plane at interface 1", "bonds_angstrom": {"Ti103": 1.897, "Zr131": 2.031, "Zr133": 2.301}, "bond_angles_degrees": [101, 109, 148], "bader_charge": -1.22, "O 1s shift, eV": {"r²SCAN": -0.53, "LAK": -0.52, "PBEsol": -0.49}, "parts_of_PBEsol's_shift_eV": {"initial_state": -0.07, "final_state": -0.42}, "O 1s binding energy from the Fermi level, eV": {"r²SCAN": 529.99, "LAK": 529.96, "PBEsol": 530.11}, "its_gain_of_electrons_with_the_hole_in_r²SCAN": 0.0}, {"atom": "Ti104", "place": "in the electrode's outer plane at interface 1", "bonds_angstrom": {"O121": 1.809, "N98": 2.088, "N97": 2.13, "N100": 2.217, "N101": 2.223, "N74": 2.312}, "bader_charge": 2.08, "Ti 2p shift, eV": {"r²SCAN": 1.12, "LAK": 1.16, "PBEsol": 0.97}, "parts_of_PBEsol's_shift_eV": {"initial_state": 0.76, "final_state": 0.21}, "Ti 2p₃/₂ binding energy from the Fermi level, eV": {"r²SCAN": 456.17, "LAK": 456.08, "PBEsol": 456.46}}], "with_the_defect": [{"place": "in the electrode's outer plane at interface 1", "new_bonds_angstrom": {"Ti85–O292": 2.08, "Ti104–O292": 2.33, "Ti111–O292": 2.21, "Ti112–O292": 2.25, "O121–Zr131": 2.32, "O124–Zr131": 2.1}, "broken_bonds_angstrom": {"Ti114–O294": 3.74, "O124–Zr130": 3.44, "Zr131–O147": 3.26, "Zr131–O292": 4.36, "Zr133–O292": 4.67}, "atoms_with_a_hole": [{"atom": "Ti103", "which": "2.2 Å from the defect's centre", "place": "in the electrode's outer plane at interface 1", "bonds_angstrom": {"O294": 1.808, "N99": 2.056, "N109": 2.068, "N73": 2.181, "O292": 2.212, "N97": 2.216}, "bader_charge": 2.06, "Ti 2p shift, eV": {"r²SCAN": 0.89, "LAK": 0.92, "PBEsol": 0.76}, "parts_of_PBEsol's_shift_eV": {"initial_state": 0.58, "final_state": 0.18}, "Ti 2p₃/₂ binding energy from the Fermi level, eV": {"r²SCAN": 455.93, "LAK": 455.84, "PBEsol": 456.24}, "change_eV": {"r²SCAN": -0.53, "LAK": -0.56, "PBEsol": -0.48}, "parts_of_PBEsol's_change_eV": {"initial_state": -0.46, "final_state": -0.02}}, {"atom": "O292", "which": "0.1 Å from the defect's centre", "place": "in the electrode's outer plane at interface 1", "bonds_angstrom": {"Ti85": 2.08, "Ti111": 2.206, "Ti103": 2.212, "Ti112": 2.247, "Ti104": 2.331}, "bader_charge": -1.38, "O 1s shift, eV": {"r²SCAN": -0.05, "LAK": 0.02, "PBEsol": -0.05}, "parts_of_PBEsol's_shift_eV": {"initial_state": 0.75, "final_state": -0.8}, "O 1s binding energy from the Fermi level, eV": {"r²SCAN": 530.47, "LAK": 530.5, "PBEsol": 530.55}, "change_eV": {"r²SCAN": 0.48, "LAK": 0.54, "PBEsol": 0.44}, "parts_of_PBEsol's_change_eV": {"initial_state": 0.82, "final_state": -0.38}}, {"atom": "Ti104", "which": "2.4 Å from the defect's centre", "place": "in the electrode's outer plane at interface 1", "bonds_angstrom": {"O121": 1.876, "N98": 1.973, "N97": 2.081, "O292": 2.331, "N101": 2.357, "N74": 2.378, "O126": 2.541}, "bader_charge": 2.07, "Ti 2p shift, eV": {"r²SCAN": 1.09, "LAK": 1.12, "PBEsol": 0.96}, "parts_of_PBEsol's_shift_eV": {"initial_state": 1.02, "final_state": -0.06}, "Ti 2p₃/₂ binding energy from the Fermi level, eV": {"r²SCAN": 456.13, "LAK": 456.04, "PBEsol": 456.45}, "change_eV": {"r²SCAN": -0.03, "LAK": -0.04, "PBEsol": -0.01}, "parts_of_PBEsol's_change_eV": {"initial_state": 0.26, "final_state": -0.27}}], "near_atoms_angstrom": {"O292": [-0.07, -0.03, -0.02], "Ti85": [-0.1, -0.03, -2.1], "Ti111": [2.08, -0.51, 0.14], "Ti103": [0.34, 2.14, 0.14], "Ti112": [-0.48, -2.22, 0.23], "Ti104": [-2.29, 0.55, 0.39], "N99": [2.32, 1.63, -0.05], "O294": [0.52, 2.03, 1.94], "N79": [2.0, -0.46, -2.01], "N73": [0.25, 2.09, -2.04], "N74": [-2.14, 0.41, -1.98], "N80": [-0.38, -2.14, -2.02], "N101": [-2.43, -1.76, -0.06], "O290": [-0.41, -2.17, 2.05], "O125": [2.15, -0.84, 2.01], "N107": [1.66, -2.59, 0.01], "N97": [-1.83, 2.54, -0.04]}, "PBEsol's initial-state changes of the near atoms' lines, with no hole, eV": {"O292 1s": 0.82, "Ti85 2p": 0.02, "Ti111 2p": 0.08, "Ti103 2p": -0.46, "Ti112 2p": 0.09, "Ti104 2p": 0.26, "N99 1s": 0.03, "O294 1s": -0.1, "N79 1s": 0.04, "N73 1s": 0.17, "N74 1s": 0.02, "N80 1s": 0.06, "N101 1s": 0.0, "O290 1s": 0.02, "O125 1s": 0.18, "N107 1s": 0.06, "N97 1s": 0.18}}], "agreement_of_the_functionals_on_the_changes": {"margin": 0.1, "all methods": {"on_each_atom's_sign": {"agree": 2, "disagree": 0, "too_close_to_tell": 1}, "on_each_pair's_order": {"agree": 3, "disagree": 0}}, "LAK against r²SCAN": {"on_each_atom's_sign": {"agree": 2, "disagree": 0, "too_close_to_tell": 1}, "on_each_pair's_order": {"agree": 3, "disagree": 0}, "mean_difference": 0.00667, "mean_absolute_difference_as_percent_of_the_mean_size": 9.6, "mean_absolute_difference_in_changes_between_atoms_as_percent_of_their_mean_size": 8.9}, "PBEsol against r²SCAN": {"on_each_atom's_sign": {"agree": 2, "disagree": 0, "too_close_to_tell": 1}, "on_each_pair's_order": {"agree": 3, "disagree": 0}, "mean_difference": 0.01, "mean_absolute_difference_as_percent_of_the_mean_size": 10.6, "mean_absolute_difference_in_changes_between_atoms_as_percent_of_their_mean_size": 8.9}}, "median minutes for one hole on 32 CPUs, with each functional starting from the last one's orbitals": {"PBEsol": 16.1, "r²SCAN": 11.2, "LAK": 10.7}, "run_times": ["single points of the ground state in VASP, in PBEsol, then r²SCAN, then LAK, 2 runs (299 to 300 atoms): 1,506 to 2,150 s each on 32 vCPUs (AMD EPYC).", "single points with a core hole in VASP, in PBEsol, then r²SCAN, then LAK, 10 runs (299 to 300 atoms): 1,781 to 2,770 s each on 32 vCPUs (AMD EPYC, Intel Xeon)."]}